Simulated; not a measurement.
{"formula": "Na2Si2O5", "space_group": "Pbcn", "property": "effective masses", "method": {"name": "r²SCAN without spin–orbit coupling or phonons, as the bare bands' conductivity masses, averaged over each edge's carriers at 300 K", "program": "The DFT code and BoltzTraP2 26.3.1", "known_error": "We have no test on bands as narrow as its holes', whose masses depend strongly on the functional, and whose real carriers often hop as small polarons, while in our tests the electrons' masses of 12 semiconductors were 8% off HSE06's."}, "notes": ["A carrier's mass is the harmonic mean over directions.", "The distance to the next band is the least at one k-point, among the states within 0.1 eV of the edge.", "Coordinates of k are in the reciprocal axes of the conventional cell.", "The remaining notes are on the crystal's structure and ground state.", "The gap in r²SCAN is typically 20 to 30% too narrow, by our tests."], "structure": {"cell": {"a": 6.4, "b": 4.878, "c": 15.451}, "sites": [["Na", "8d", 0.0984, 0.2371, 0.0595], ["Si", "8d", 0.1045, 0.2986, 0.8434], ["O", "4c", 0, 0.7608, 0.25], ["O", "8d", 0.0479, 0.2395, 0.5778], ["O", "8d", 0.1767, 0.3774, 0.3481]], "relaxed_in": "r²SCAN", "starting_structure": "a calculated one from the Materials Project"}, "values": {"electron_mass_mₑ": 0.51, "electron_masses_by_direction_mₑ": {"along a": 0.51, "along c": 0.51, "along b": 0.52}, "electron_density_of_states_mass_mₑ": 0.51, "effective_density_of_conduction_states_at_300_K_per_cm3": 9.2e+18, "conduction_bottom_at": "Γ", "distance_to_the_next_conduction_band_eV": 0.55, "hole_mass_mₑ": 7.6, "hole_masses_by_direction_mₑ": {"along c": 5.5, "along b": 9.0, "along a": 9.8}, "hole_density_of_states_mass_mₑ": 9.5, "effective_density_of_valence_states_at_300_K_per_cm3": 7.3e+20, "valence_top_at": "near k = (0, 0.38, 0)", "distance_to_the_next_valence_band_eV": 0.0}, "ground_state": {"method": "r²SCAN", "program": "dft", "energy_above_hull_meV_per_atom": 0, "magnetic_order": "none"}, "run_times": {"this_property": ["r²SCAN single point with band energies, 6 runs (36 atoms, 24 k-points): from 13 s (bands at 32 k-points) to 39 s (bands at 320 k-points) on 16 vCPUs (AMD EPYC), summing to 2.8 min.", "r²SCAN single point with band energies (36 atoms, 24 k-points, bands at 1 k-point): 16 s on 4 vCPUs (AMD EPYC).", "BoltzTraP2, band interpolation and Boltzmann transport (36 atoms, 11 bands, 466 irreducible k-points): 8 s on 4 vCPUs (AMD EPYC).", "Together these used 46 vCPU-minutes."]}}